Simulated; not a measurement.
{"formula": "Mg4Rh2Ag3", "space_group": "P-3m1", "property": "Bader charges", "method": {"name": "r²SCAN, with Bader's analysis of the density", "program": "our DFT code", "known_error": "In our tests on over 100 crystals, our DFT code's and VASP's mean charges of an element differed by 0.01 e in the median, and by about 0.3 e at most, in perchlorates, where our DFT code's match a calculation with all the electrons."}, "notes": ["Sites are numbered by element in the order of the structure's list, and are given only where an element's atoms differ by 0.05 e or more.", "A Bader charge is not an oxidation state: in a salt it's usually smaller, and in an alloy it also counts how the atoms share the space.", "Our own script averages the atoms' charges, and gives any maximum of the density on a bond between two like atoms of a non-metal or metalloid to those atoms.", "Electrons between the atoms, as in an electride, count as an atom's unless the density has a maximum there."], "structure": {"cell": {"a": 4.464, "c": 8.491}, "sites": [["Mg", "2c", 0, 0, 0.321], ["Mg", "2d", "1/3", "2/3", 0.1125], ["Rh", "2d", "1/3", "2/3", 0.7862], ["Ag", "1a", 0, 0, 0], ["Ag", "2d", "1/3", "2/3", 0.4401]], "relaxed_in": "r²SCAN", "starting_structure": "a calculated one from the Alexandria database"}, "values": {"mean_charges_e": {"Mg": 1.57, "Rh": -1.73, "Ag": -0.93}, "charges_of_unlike_sites_e": {"Ag1": -1.24, "Ag2": -0.78}, "mean_basin_volumes_Å3": {"Mg": 5.7, "Rh": 27.0, "Ag": 23.2}}, "ground_state": {"method": "r²SCAN", "program": "our DFT code", "energy_above_hull_meV_per_atom": 57, "magnetic_order": "none"}, "run_times": {"this_property": ["Our DFT code, r²SCAN single point with Bader charges (9 atoms, 726 k-points): 22 s on 4 vCPUs (AMD EPYC)."]}}